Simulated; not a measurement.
{"formula": "Ni2Rh3", "space_group": "C2/m", "property": "magnetocrystalline anisotropy and orbital moments", "method": {"name": "r²SCAN with spin–orbit coupling, in the projected form, by second variation, summed by tetrahedra, without the spins' canting", "program": "dft", "known_error": "On 20 ferromagnetic metals in our tests, given their measured structures and orders, it had the measured easy direction for 16 and the anisotropy constant within a factor of two for 10, but another order can reverse its sign. r²SCAN has no unique form for spins that can tilt. On 60 random magnets with small cells, in the DFT code but with smearing, older PAW data and coarser k-meshes, the spin–orbit part in its multicollinear form, which we trust less, differed from the projected form's by a median of 21%, and had the other sign for 6."}, "notes": ["The anisotropy field is 2K/M, the magnetic hardness is √(K/μ₀M²), and the bound on the energy product is for a coercivity as large as that field.", "The anisotropy is for 0 K, and includes the dipolar energy. We haven't tested the orbital moments against measurements.", "An element's sites are numbered as they come in the structure.", "The remaining notes are on the crystal's structure and ground state.", "r²SCAN can give a metal moments that are too large, or that the real one lacks, and can choose the wrong order."], "values": {"anisotropy_constant_MJ_per_m3": 0.25, "anisotropy_energy_meV_per_magnetic_atom": 0.02, "easy_axis": "[3 0 −2]", "hard_axis": "[0.63 0 1]", "direction_is_clear_of_the_k_point_error": true, "anisotropy_field_T": 0.98, "magnetic_hardness_parameter": 0.87, "bound_on_the_energy_product_kJ_per_m3": 83, "spin_magnetisation_T": 0.65, "orbital_moments_μB": {"spins along [3 0 −2]": {"Ni": 0.067, "Rh1": 0.032, "Rh2": 0.039}, "spins along b": {"Ni": 0.061, "Rh1": 0.036, "Rh2": 0.036}}}, "structure": {"cell": {"a": 8.262, "b": 3.682, "c": 5.863, "beta": 134.69}, "sites": [["Ni", "4i", 0.3955, 0, 0.1952], ["Rh", "2a", 0, 0, 0], ["Rh", "4i", 0.1964, 0, 0.599]], "relaxed_in": "r²SCAN", "starting_structure": "a calculated one from the Alexandria database"}, "ground_state": {"method": "r²SCAN", "program": "dft", "energy_above_hull_meV_per_atom": 33, "magnetic_order": "ferromagnetic"}, "notes_on_the_results": {"notes": ["Spin–orbit coupling is added to the collinear state by second variation. In r²SCAN the spin moments within atomic spheres are Ni 0.97, Rh1 0.62, Rh2 0.57 μB. The magnetic atoms are taken to be those of Ni, Rh1 and Rh2.", "The easiest direction is [3 0 −2]. Spins along b cost 0.0200 meV per magnetic atom more, and along [0.63 0 1], the hardest, 0.1018. The barrier between the first two is K = 0.253 MJ/m³, to within about 0.030 from the k-points and how they are summed.", "In meV per magnetic atom, the energy along b less that along [3 0 −2] is made of +0.0241 from spin–orbit coupling in second variation with smearing, −0.0039 from removing the smearing and −0.0002 from the dipolar fields between the atoms (without a sample's shape). Half the change in each element's spin–orbit energy is Ni −0.0167, Rh +0.0414. That splits what two elements cause together equally between them, and would add up to the first part if second order were exact.", "Orbital moments are means over a site's atoms, projected on orthogonalised (Löwdin) atomic orbitals, in second variation, and positive where parallel to the atom's spin.", "The dipolar part is summed over the spin density of the run without spin–orbit coupling. It leaves out each atom's field on itself, taking an atom to be all the points that lie nearest to it.", "In its projected form, r²SCAN sees the spin density only along the direction that is being tested, so a tilt of the spins away from that direction has no exchange field. Symmetry lets the spins cant when they lie along some of these directions. The projected form leaves out the energy of that canting, which can exceed the whole anisotropy, and reverse its sign.", "The finest k-mesh has 23,328 points. The directions' energies are summed on it by tetrahedra, which have no smearing but converge more slowly with the k-mesh. The density, the spin and orbital moments and the elements' shares have a Gaussian smearing of 0.1 eV. The PAW data and the cutoff, of 528 eV, are the defaults of the DFT code."]}, "run_times": {"this_property": ["r²SCAN single point (5 atoms, 864 k-points, spin-polarised): 34 s on 4 vCPUs (Intel Xeon).", "NumPy and SciPy, dipolar sum over the spin density: 3 s on 4 vCPUs (Intel Xeon).", "r²SCAN single point with force-theorem magnetic anisotropy, continued from the converged state, 2 runs (5 atoms, 864 k-points, spin-polarised): 5.6 min (6,912-point k-mesh for the non-self-consistent bands) and 15 min (23,328-point k-mesh for the non-self-consistent bands) on 4 vCPUs (Intel Xeon).", "Together these used 83 vCPU-minutes."]}}